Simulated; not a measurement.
{"formula": "CaBi2S2F4", "space_group": "I4/mmm", "property": "refractive index and optical absorption", "method": {"name": "r²SCAN with spin–orbit coupling, by independent particles, with the shift that would give HSE06's gap without the coupling, and without excitons, local fields or phonons", "program": "dft", "known_error": "In our tests it missed 15 measured gaps of compounds of Tl, Pb or Bi by 0.4 eV on average, mostly too low, and eight refractive indices were 4% too high."}, "notes": ["Each transition is smeared by 0.1 eV, which limits how well an onset is placed.", "The remaining notes are on the crystal's structure and ground state.", "Without spin–orbit coupling, the gap in r²SCAN of a compound of Pb, Bi or Po can be far wider than the real one, as it is in PbTe and Bi₂Te₃.", "With spin–orbit coupling a gap in r²SCAN is usually too narrow, so it needn't be nearer the real one than the gap without."], "values": {"refractive_index_at_long_wavelengths": 2.98, "electronic_permittivity": 8.9, "refractive_index_at_589_nm": 3.97, "refractive_index_at_589_nm_by_polarisation": {"across c": 4.48, "along c": 2.68}, "birefringence_at_long_wavelengths": 0.718, "birefringence_at_589_nm": 1.794, "abbe_number": null, "onset_of_direct_absorption_at_1_per_μm_eV": 2.11, "onset_above_band_gap_eV": 0.03, "onset_of_direct_absorption_at_10_per_μm_eV": 2.19, "direct_absorption_at_589_nm_per_μm": 0, "efficiency_of_an_ideal_solar_cell_0.5_μm_thick_by_direct_absorption_percent": 20.2}, "structure": {"cell": {"a": 3.906, "c": 19.394}, "sites": [["Ca", "2a", 0, 0, 0], ["Bi", "4e", 0, 0, 0.3451], ["S", "4e", 0, 0, 0.1995], ["F", "8g", 0, 0.5, 0.0689]], "relaxed_in": "r²SCAN", "starting_structure": "a calculated one, made by putting other elements into a structure from the Materials Project or the Crystallography Open Database and relaxing it with the learned potential PET-OMat"}, "ground_state": {"method": "r²SCAN", "program": "dft", "energy_above_hull_meV_per_atom": 22, "magnetic_order": "none"}, "notes_on_the_results": {"notes": ["Every transition is moved up by 0.45 eV, which without the coupling would make the least direct gap 2.95 eV, as in HSE06. The coupling narrows r²SCAN's least direct gap by 0.85 eV, to 1.65 eV, which the shift makes 2.11 eV. It narrows r²SCAN's band gap by 0.75 eV, and the same change turns the 2.83 eV in HSE06 into 2.08 eV.", "Some polarisation reaches 1 per μm at 2.11 eV, and at 2.69 eV all of them do, a spread of 0.58 eV. By axis, it is first reached at 2.11 eV across c and 2.69 eV along c.", "Up to 9 eV, the mean ε₂, smoothed, has peaks of 19 at 3.0 eV, 8.4 at 4.7 eV and 6.3 at 6.8 eV.", "The mean index rises by 0.6164 from 656 to 486 nm, for an Abbe number of 4.8, which doesn't count, since the crystal absorbs at or near those wavelengths.", "Sunlight (AM1.5G) offers 12.9 mA/cm² above the band gap of 2.08 eV, of which a film 500 nm thick on a mirror, with no reflection at its front, absorbs 12.4. With only the radiative loss of a perfect absorber with that gap, a film's efficiency would be 20.2%.", "Without the coupling, by the same functional and shift, absorption would reach 1 per μm at 3.04 eV, which is 0.21 eV above its band gap of 2.83 eV; the spread between polarisations would be 0.38 eV; the index at 589 nm would be 3.09; the Abbe number would be 6.3; a film's efficiency would be 4.0%.", "HSE06's own gap with the coupling is 1.95 eV, where this spectrum takes 2.08."]}, "run_times": {"this_property": ["r²SCAN single point, 2 runs (9 atoms): 7 s (64 k-points) and 9 s (256 k-points) on 4 vCPUs (AMD EPYC).", "HSE06 single point with band energies (9 atoms, 64 k-points, bands at 5 k-points): 15 s on 16 vCPUs (AMD EPYC).", "r²SCAN+SOC single point with band energies (9 atoms, 64 k-points, with a search for the band edges over many further k-points): 8 s on 16 vCPUs (AMD EPYC).", "r²SCAN+SOC single point with independent-particle optics (9 atoms, 147 k-points, 18,375-point k-mesh for the optics, 72 empty bands): 14 min on 32 vCPUs (AMD EPYC).", "r²SCAN single point with independent-particle optics (9 atoms, 147 k-points, 18,375-point k-mesh for the optics, 36 empty bands): 2.1 min on 16 vCPUs (AMD EPYC).", "r²SCAN single point with independent-particle optics (9 atoms, 100 k-points, 36 empty bands): 2.7 min on 4 vCPUs (AMD EPYC).", "Together these used 8.5 vCPU-hours."]}}